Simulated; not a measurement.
{"formula": "MnFe3Al2", "space_group": "Cmmm", "property": "relaxed structure and formation energy", "method": {"name": "r²SCAN", "program": "dft", "known_error": "On magnetic metals in our tests, it missed measured formation enthalpies by 0.08 eV per atom and volumes by 2% on average. Its competing phases and elements may have used one too. Put on one zero, their energies agreed within 0.13 meV per atom in nine of ten, but about one magnetic run in fifty ended in another state."}, "notes": ["A learned potential took the relaxation's first steps, and DFT finished it. No distortion of lower symmetry was looked for, except any that an order of spins or orbitals brings, so the crystal may be unstable against one.", "The hull is built from a list of measured and predicted phases of these elements, in the same method. Most of those were relaxed by a learned potential and then loosely by DFT, which in a few left the potential's cell as it was.", "In our tests the cohesive energies of 22 transition metals missed by 0.4 eV per atom on average, and a compound carries its elements' errors in proportion.", "The states at the Fermi level are averaged over about 0.1 eV.", "A label such as Fe1 counts that element's sites, in the structure's order.", "The formation energy is relative to antiferromagnetic δ-Mn (lower in r²SCAN than its usual form), ferromagnetic bcc Fe and fcc Al.", "Our list of phases has no other structure of this formula, so none was compared.", "r²SCAN puts the magnetic metals Cr, Fe and Co too low in energy beside many of their compounds, so one that has been made can seem unstable, most of all where that element is among its competing phases. In our tests, the formation energies of CoSb, Co₂P, Zr₂Co, HfCo₂, FeGe, FeSi and Cr₃Si lay about 0.1 to 0.2 eV per atom above measured ones, but those of Pt's alloys with Cr or Fe (CrPt₃, FePt, FePt₃ and Fe₃Pt) lay about as far below.", "r²SCAN can give a metal moments that are too large, or that the real one lacks, and can choose the wrong order."], "caution": "Some of these results are doubtful; see the notes after them.", "structure": {"cell": {"a": 3.451, "b": 11.605, "c": 3.796}, "sites": [["Mn", "2a", 0, 0, 0], ["Fe", "2c", 0.5, 0, 0.5], ["Fe", "4j", 0, 0.1669, 0.5], ["Al", "4i", 0, 0.3385, 0]], "relaxed_in": "r²SCAN", "before_relaxation": {"source": "a calculated one from the Alexandria database", "space_group": "Cmmm", "cell": {"a": 4.036, "b": 12.041, "c": 2.842}, "sites": [["Mn", "2a", 0, 0, 0], ["Fe", "2c", 0.5, 0, 0.5], ["Fe", "4j", 0, 0.1625, 0.5], ["Al", "4i", 0, 0.3343, 0]]}}, "values": {"formation_energy_eV_per_atom": -0.167, "energy_above_hull_meV_per_atom": 66, "cohesive_energy_eV_per_atom": 4.23, "band_gap_eV": 0.0, "states_at_fermi_level_per_eV_per_atom": 0.47, "unenhanced_sommerfeld_coefficient_mJ_per_K2_per_mol_of_atoms": 1.11, "density_g_per_cm3": 6.04, "volume_Å3_per_atom": 12.67, "magnetic_order": "ferromagnetic", "kind_of_order_is_decided_in_this_method": true, "net_moment_μB_per_formula_unit": 10.26, "dimensions_of_bonding": 3, "is_polar": false, "nearest_neighbours_Å": {"Mn–Al": 2.55, "Fe–Al": 2.57, "Mn–Fe": 2.57}, "neighbours": {"Mn": "4 Al at 2.55 Å and 8 Fe (4 at 2.57 and 4 at 2.71 Å) [cuboctahedron]", "Fe1": "4 Mn at 2.57 Å, 4 Fe at 2.59 Å and 4 Al at 2.67 Å [cuboctahedron]", "Fe2": "6 Al (4 at 2.57 and 2 at 2.75 Å), 4 Fe at 2.59 Å and 2 Mn at 2.71 Å [cuboctahedron]", "Al": "2 Mn at 2.55 Å, 8 Fe (4 at 2.57, 2 at 2.67 and 2 at 2.75 Å) and 2 Al at 2.68 Å [cuboctahedron]"}, "shortest_distances_of_other_pairs_Å": {"Mn–Mn": 3.45}, "lowest_mixture_of_other_formulas": [{"formula": "Fe3Al", "space_group": "R-3m", "share_of_atoms": 0.667, "formation_energy_eV_per_atom": -0.188, "structure_is_from": "our own calculations"}, {"formula": "MnAl", "space_group": "P4/mmm", "share_of_atoms": 0.333, "formation_energy_eV_per_atom": -0.324, "structure_is_from": "the Materials Project"}], "energy_above_that_mixture_meV_per_atom": 66}, "notes_on_the_results": {"notes": ["The crystal's relaxation moved far from the starting structure."]}, "run_times": {"relaxation_and_ground_state": ["The learned potential PET-OMat, first guess at the structure, which DFT may not use (6 atoms): 10 s on 4 vCPUs (Intel Xeon).", "r²SCAN single point, 9 runs (6 atoms, spin-polarised): from 7 s (120 k-points) to 23 s (1,200 k-points) on 4 vCPUs (AMD EPYC), summing to 2.0 min.", "r²SCAN single point, 13 runs (12 atoms, spin-polarised): from 7 s (288 k-points, light settings) to 15 s (600 k-points) on 16 vCPUs (AMD EPYC), summing to 2.0 min.", "r²SCAN relaxation, 5 runs (spin-polarised): from 9 s (6 atoms, 480 k-points, 5 steps) to 25 s (12 atoms, 270 k-points, 9 steps) on 16 vCPUs (AMD EPYC), summing to 87 s.", "r²SCAN single point (6 atoms, 576 k-points, spin-polarised, light settings): 36 s on 4 vCPUs (AMD EPYC).", "r²SCAN single point with band energies (6 atoms, 1,200 k-points, bands at 462 k-points, spin-polarised): 17 s on 16 vCPUs (AMD EPYC).", "Together these used 71 vCPU-minutes."]}}